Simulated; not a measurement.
{"formula": "K2NaInP2", "space_group": "Ibam", "property": "infrared spectrum", "method": {"name": "r²SCAN+rVV10, from the harmonic vibrations at Γ and the Born charges, with the response to a field in r²SCAN", "program": "dft", "known_error": "In our tests of r²SCAN on 200 measured infrared and Raman lines of 41 crystals, half of the frequencies were within 1.6% and nine in ten within 7%, soft ones worst, but no intensity was compared with a measurement."}, "notes": ["By symmetry, the optical modes are 4Ag + 6B1g + 4B2g + 4B3g, seen in Raman spectra alone; 3B1u + 5B2u + 5B3u, seen in infrared spectra alone; and 2Au, seen in neither.", "Only a few kinds of bond are examined in naming a mode's motion, so it may also stretch others.", "The lines are at their harmonic, transverse frequencies. Stability away from Γ wasn't calculated. Intensities are areas, averaged over directions and for a mole of the formula as it's written. A relative one has the largest as 100, and is null where symmetry forbids the line. Brackets give the direction of the field that is absorbed. Only the main shares of the kinetic energy are given.", "The remaining notes are on the crystal's structure and ground state.", "The gap in r²SCAN+rVV10 is typically 20 to 30% too narrow, by our tests."], "structure": {"cell": {"a": 6.591, "b": 14.84, "c": 6.591}, "sites": [["K", "8j", 0.2369, 0.1765, 0], ["Na", "4a", 0, 0, 0.25], ["In", "4b", 0.5, 0, 0.25], ["P", "8j", 0.2167, 0.4004, 0]], "relaxed_in": "r²SCAN+rVV10", "starting_structure": "a measured one from the Crystallography Open Database"}, "values": {"infrared_active_lines": 13, "strongest_line_cm-1": 214, "its_intensity_km_per_mol": 779, "total_intensity_km_per_mol": 1794, "highest_polar_longitudinal_frequency_cm-1": 293, "lines": [{"frequency_cm-1": 78, "symmetry": "Au", "relative_intensity": null, "raman_active": false, "kinetic_energy": "K 100%"}, {"frequency_cm-1": 79, "symmetry": "B2g", "relative_intensity": null, "raman_active": true, "kinetic_energy": "In 58%, K 29%"}, {"frequency_cm-1": 82, "symmetry": "B3u (∥ a)", "relative_intensity": 2, "raman_active": false, "kinetic_energy": "K 73%, In 20%"}, {"frequency_cm-1": 83, "symmetry": "B1u (∥ c)", "relative_intensity": 6, "raman_active": false, "kinetic_energy": "K 71%, In 23%"}, {"frequency_cm-1": 88, "symmetry": "Ag", "relative_intensity": null, "raman_active": true, "kinetic_energy": "K 99%"}, {"frequency_cm-1": 89, "symmetry": "B3g", "relative_intensity": null, "raman_active": true, "kinetic_energy": "K 66%, In 33%"}, {"frequency_cm-1": 92, "symmetry": "B1g", "relative_intensity": null, "raman_active": true, "kinetic_energy": "K 77%"}, {"frequency_cm-1": 97, "symmetry": "B2u (∥ b)", "relative_intensity": 2, "raman_active": false, "kinetic_energy": "K 49%, In 24%, Na 21%"}, {"frequency_cm-1": 99, "symmetry": "B3g", "relative_intensity": null, "raman_active": true, "kinetic_energy": "In 58%, K 33%"}, {"frequency_cm-1": 102, "symmetry": "B1g", "relative_intensity": null, "raman_active": true, "kinetic_energy": "K 91%"}, {"frequency_cm-1": 117, "symmetry": "B3u (∥ a)", "relative_intensity": 4, "raman_active": false, "kinetic_energy": "K 78%"}, {"frequency_cm-1": 118, "symmetry": "B2g", "relative_intensity": null, "raman_active": true, "kinetic_energy": "K 58%, In 34%"}, {"frequency_cm-1": 134, "symmetry": "B1u (∥ c)", "relative_intensity": 4, "raman_active": false, "kinetic_energy": "Na 76%, In 19%"}, {"frequency_cm-1": 135, "symmetry": "Ag", "relative_intensity": null, "raman_active": true, "kinetic_energy": "K 99%"}, {"frequency_cm-1": 137, "symmetry": "B2u (∥ b)", "relative_intensity": 0, "raman_active": false, "kinetic_energy": "K 59%, P 18%"}, {"frequency_cm-1": 140, "symmetry": "B1g", "relative_intensity": null, "raman_active": true, "kinetic_energy": "In 59%, P 31%"}, {"frequency_cm-1": 145, "symmetry": "B2u (∥ b)", "relative_intensity": 18, "raman_active": false, "kinetic_energy": "K 60%, P 23%, Na 16%"}, {"frequency_cm-1": 160, "symmetry": "B2g", "relative_intensity": null, "raman_active": true, "kinetic_energy": "Na 82%"}, {"frequency_cm-1": 176, "symmetry": "B1g", "relative_intensity": null, "raman_active": true, "kinetic_energy": "P 51%, K 30%"}, {"frequency_cm-1": 178, "symmetry": "B3u (∥ a)", "relative_intensity": 1, "raman_active": false, "kinetic_energy": "P 59%, K 19%"}, {"frequency_cm-1": 179, "symmetry": "B3g", "relative_intensity": null, "raman_active": true, "kinetic_energy": "Na 65%, P 35%"}, {"frequency_cm-1": 199, "symmetry": "Ag", "relative_intensity": null, "raman_active": true, "kinetic_energy": "P 99%"}, {"frequency_cm-1": 214, "symmetry": "B1u (∥ c)", "relative_intensity": 100, "raman_active": false, "kinetic_energy": "P 69%, In 16%, Na 15%", "motion": "stretches In–P"}, {"frequency_cm-1": 220, "symmetry": "B2u (∥ b)", "relative_intensity": 0, "raman_active": false, "kinetic_energy": "P 60%, Na 37%"}, {"frequency_cm-1": 228, "symmetry": "B1g", "relative_intensity": null, "raman_active": true, "kinetic_energy": "Na 81%, P 16%"}, {"frequency_cm-1": 228, "symmetry": "B3u (∥ a)", "relative_intensity": 50, "raman_active": false, "kinetic_energy": "Na 58%, P 40%"}, {"frequency_cm-1": 238, "symmetry": "B2g", "relative_intensity": null, "raman_active": true, "kinetic_energy": "P 87%", "motion": "stretches In–P"}, {"frequency_cm-1": 241, "symmetry": "B3g", "relative_intensity": null, "raman_active": true, "kinetic_energy": "P 58%, Na 32%", "motion": "stretches In–P"}, {"frequency_cm-1": 248, "symmetry": "B3u (∥ a)", "relative_intensity": 14, "raman_active": false, "kinetic_energy": "P 62%, In 22%, Na 16%", "motion": "stretches In–P"}, {"frequency_cm-1": 251, "symmetry": "Au", "relative_intensity": null, "raman_active": false, "kinetic_energy": "P 100%", "motion": "stretches In–P"}, {"frequency_cm-1": 264, "symmetry": "B2u (∥ b)", "relative_intensity": 29, "raman_active": false, "kinetic_energy": "P 71%, In 21%", "motion": "stretches In–P"}, {"frequency_cm-1": 269, "symmetry": "B1g", "relative_intensity": null, "raman_active": true, "kinetic_energy": "P 82%, In 18%", "motion": "stretches In–P"}, {"frequency_cm-1": 273, "symmetry": "Ag", "relative_intensity": null, "raman_active": true, "kinetic_energy": "P 100%", "motion": "stretches In–P"}]}, "ground_state": {"method": "r²SCAN+rVV10", "program": "dft", "energy_above_hull_meV_per_atom": 0, "magnetic_order": "none"}, "notes_on_the_results": {"notes": ["The Born charges, as means over directions and each element's atoms, are 1.14 for K, 0.81 for Na, 2.09 for In and −2.59 for P. A line's dipole needn't follow from the mean Born charges, since their principal values run from 0.29 to 1.30 for Na, from 1.13 to 3.52 for In and from −3.25 to −1.67 for P."]}, "run_times": {"this_property": ["r²SCAN+rVV10 finite-difference Γ-point phonons with their ground state (12 atoms, 48 k-points): 45 s on 16 vCPUs (AMD EPYC).", "r²SCAN DFPT permittivity and Born charges with their ground state (12 atoms, 48 k-points, further k-points of its own for the field's response): 35 s on 16 vCPUs (AMD EPYC).", "Together these used 21 vCPU-minutes."]}}